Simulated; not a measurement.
{"formula": "InGa3N4", "space_group": "Cm", "property": "point defect", "of": {"defect": "In on Ga's site", "site": ["Ga", "2a", 0.7542, 0, 0.0913]}, "method": {"name": "HSE06 supercell at one k-point, with the atoms held where r²SCAN left them after a search in PBEsol, and corrected for its size", "program": "VASP 6.6.1, with our DFT code for the band gap and the permittivities, and pydefect 0.10.1 for the correction", "known_error": "This sort of defect wasn't checked systematically, but donors' levels deeper than 0.1 eV were 0.3 eV from measured ones on average, and anion vacancies' 0.5 eV."}, "notes": ["VASP then ran HSE06 on one of the defect's structures and on the perfect cell, with the atoms held. Those are the states that were stable in r²SCAN or might become so, and the hybrid hasn't tested any other charge. The valence-band top is the perfect cell's highest level, moved by r²SCAN's step from its k-point to the true top, and the gap of 2.2 eV is HSE06's by our DFT code.", "An electron that might trap itself beside it wasn't sought. Only the nearest neighbours are listed, so longer bonds may be left out.", "The remaining notes are on the crystal's structure and ground state.", "The gap in r²SCAN is typically 20 to 30% too narrow, by our tests."], "values": {"host_band_gap_eV": 2.18, "stable_charges": [0], "transition_levels": []}, "structure": {"cell": {"a": 12.063, "b": 3.266, "c": 5.681, "beta": 117.8}, "sites": [["In", "2a", 0, 0, 0], ["Ga", "2a", 0.2459, 0, 0.5812], ["Ga", "2a", 0.4981, 0, 0.5038], ["Ga", "2a", 0.7542, 0, 0.0913], ["N", "2a", 0.1994, 0, 0.1997], ["N", "2a", 0.4265, 0, 0.7427], ["N", "2a", 0.6864, 0, 0.6925], ["N", "2a", 0.9374, 0, 0.2919]], "relaxed_in": "r²SCAN", "starting_structure": "an ordered model of a disordered alloy, made by putting other elements into a structure from the Materials Project or the Crystallography Open Database and relaxing it with the learned potential PET-OMat"}, "ground_state": {"method": "r²SCAN", "program": "our DFT code", "energy_above_hull_meV_per_atom": 55, "magnetic_order": "none"}, "notes_on_the_results": {"notes": ["Charges from +2 to −2 were calculated, in a supercell of 72 atoms whose images lie 9.8 Å apart. There, at one mean-value k-point, away from Γ, VASP relaxed 15 defect structures with PBEsol, and then, with r²SCAN, the best at each charge that the defect held. A relaxation stops, often at its first step in the second functional, once it is predicted to gain under 4 meV more in the first or 8 meV in the second, and that gain is counted. One that runs out of steps may have up to 50 meV left. The size correction (after Kumagai and Oba) uses a static permittivity of 10.6 to 11.5 by axis. Of three sites it is on the one that is lowest at a charge of 0, by 0.02 and 0.25 eV in PBEsol. Its other charges were started only there, and on another site its levels may differ.", "The defect is neutral at every Fermi level, with no level found in the gap. No positive state was found to be stable in the gap. No negative state was found to be stable in the gap.", "Counting from the valence-band top, the study from r²SCAN's energies, in the same gap, has no level in the gap.", "At a charge of 0, it has 4 N at 2.12 to 2.16 Å, where Ga had 4 N at 1.96 to 2.02 Å."]}, "run_times": {"this_property": ["Our DFT code, r²SCAN single point (8 atoms, 96 k-points): 4 s on 4 vCPUs (AMD EPYC).", "Our DFT code, HSE06 single point with band energies (8 atoms, 225 k-points, bands at 1 k-point): 77 s on 16 vCPUs (AMD EPYC).", "Our DFT code, r²SCAN single point with band energies (8 atoms, 225 k-points, bands at 4 k-points): 9 s on 4 vCPUs (AMD EPYC).", "Our DFT code, r²SCAN DFPT Γ-point phonons, permittivity and Born charges with their ground state (8 atoms, 240 k-points, 1,080-point k-mesh for the density and further k-points of its own for the field's response): 61 s on 16 vCPUs (AMD EPYC).", "pydefect, finite-size charge corrections, 13 runs: 2 s each on 4 vCPUs (AMD EPYC), summing to 26 s.", "Its runs, timed or not, include those on the perfect crystal, and the semilocal search for the defect's structures."]}}